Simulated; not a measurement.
{"formula": "Ca8Cu3In4N5", "space_group": "Immm", "property": "Bader charges", "method": {"name": "r²SCAN, with Bader's analysis of the density", "program": "our DFT code", "known_error": "In our tests on over 100 crystals, our DFT code's and VASP's mean charges of an element differed by 0.01 e in the median, and by about 0.3 e at most, in perchlorates, where our DFT code's match a calculation with all the electrons."}, "notes": ["Sites are numbered by element in the order of the structure's list, and are given only where an element's atoms differ by 0.05 e or more.", "A Bader charge is not an oxidation state: in a salt it's usually smaller, and in an alloy it also counts how the atoms share the space.", "Our own script averages the atoms' charges, and gives any maximum of the density on a bond between two like atoms of a non-metal or metalloid to those atoms.", "Electrons between the atoms, as in an electride, count as an atom's unless the density has a maximum there."], "structure": {"cell": {"a": 3.618, "b": 12.151, "c": 17.74}, "sites": [["Ca", "8l", 0, 0.3467, 0.2126], ["Ca", "8l", 0, 0.3527, 0.4003], ["Cu", "2a", 0, 0, 0], ["Cu", "4i", 0, 0, 0.194], ["In", "4g", 0, 0.3378, 0], ["In", "4i", 0, 0, 0.4113], ["N", "2b", 0, 0.5, 0.5], ["N", "8l", 0, 0.154, 0.1941]], "relaxed_in": "r²SCAN", "starting_structure": "a calculated one from the Open Quantum Materials Database"}, "values": {"mean_charges_e": {"Ca": 1.4, "Cu": 0.13, "In": -0.67, "N": -1.78}, "charges_of_unlike_sites_e": {"Cu1": 0.19, "Cu2": 0.1, "In1": -0.63, "In2": -0.72, "N1": -1.68, "N2": -1.81}, "mean_basin_volumes_Å3": {"Ca": 14.0, "Cu": 18.2, "In": 34.4, "N": 17.2}}, "ground_state": {"method": "r²SCAN", "program": "our DFT code", "energy_above_hull_meV_per_atom": 0, "magnetic_order": "none"}, "run_times": {"this_property": ["Our DFT code, r²SCAN single point with Bader charges (20 atoms, 216 k-points): 21 s on 16 vCPUs (AMD EPYC)."]}}